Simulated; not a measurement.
{"formula": "Sr5AuAs2O", "space_group": "Cmc2_1", "property": "Bader charges", "method": {"name": "r²SCAN+rVV10, with Bader's analysis of the density", "program": "our DFT code", "known_error": "In our tests on over 100 crystals, our DFT code's and VASP's mean charges of an element differed by 0.01 e in the median, and by about 0.3 e at most, in perchlorates, where our DFT code's match a calculation with all the electrons."}, "notes": ["Sites are numbered by element in the order of the structure's list, and are given only where an element's atoms differ by 0.05 e or more.", "A Bader charge is not an oxidation state: in a salt it's usually smaller, and in an alloy it also counts how the atoms share the space.", "Our own script averages the atoms' charges, and gives any maximum of the density on a bond between two like atoms of a non-metal or metalloid to those atoms.", "The values leave out spin–orbit coupling."], "caution": "Some of these results are doubtful; see the notes after them.", "values": {"mean_charges_e": null}, "structure": {"cell": {"a": 4.761, "b": 17.651, "c": 11.724}, "sites": [["Sr", "4a", 0, 0.0009, 0], ["Sr", "4a", 0, 0.2585, 0.2442], ["Sr", "4a", 0, 0.3584, 0.5522], ["Sr", "4a", 0, 0.3593, 0.9325], ["Sr", "4a", 0, 0.4605, 0.2668], ["Au", "4a", 0, 0.1566, 0.625], ["As", "4a", 0, 0.0856, 0.2435], ["As", "4a", 0, 0.172, 0.879], ["O", "4a", 0, 0.4914, 0.4694]], "relaxed_in": "r²SCAN+rVV10", "starting_structure": "a calculated one from the Alexandria database"}, "ground_state": {"method": "r²SCAN+rVV10", "program": "our DFT code", "energy_above_hull_meV_per_atom": 109, "magnetic_order": "ferromagnetic", "kind_of_order_is_decided_in_this_method": false}, "notes_on_the_results": {"notes": ["A run for this analysis departs from the ground state's: a moment differs by 0.19 μB. So one of the two isn't converged, or they are in different states. For that reason its figures, which follow, don't count as the crystal's values.", "Bader charges, in e, as each element's mean: Sr +1.39, Au −1.56, As −1.94 and O −1.53.", "Where an element's atoms differ, their charges by site are: Sr1 +1.42, Sr2 +1.31, Sr3 +1.41, Sr4 +1.41, Sr5 +1.42, As1 −2.05 and As2 −1.82.", "The atoms' regions have mean volumes, in Å³, of: Sr 20.2, Au 42.0, As 42.9 and O 17.2.", "The remaining notes are on the crystal's structure and ground state.", "The magnetic order is undecided, since no order with opposed spins was tried. DFT often gives a metal weak moments that the real one lacks, so this one's may not be real."]}, "run_times": {"this_property": ["Our DFT code, r²SCAN+rVV10 single point with Bader charges (18 atoms, 270 k-points, spin-polarised): 5.5 min on 16 vCPUs (Intel Xeon)."]}}